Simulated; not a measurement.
{"what": "The least recoil energy that knocks GaCl₂ off a surface, as in sputtering and in the ion step of plasma atomic layer etching", "surface": "bare amorphous InGaZnO₄, then modified (O replaced by 2 Cl: 4 in the cell, or 3.4 per nm²)", "kick": "It's given to the group GaCl₂, led by its Ga, along the outward normal. All its atoms get the same velocity, whereas a real collision usually hits one. Of a recoil of the Ga alone, only 50% would be the motion of the group as a whole, so its threshold could be quite different.", "series": "Other records change the material, its ending, the modifier, its coverage, the kicked atoms or the angle.", "method": "Born–Oppenheimer molecular dynamics in plane-wave PAW DFT, with r²SCAN in VASP, a cutoff of 400 eV and no dipole correction. It has Γ alone, Gaussian smearing of 0.08 eV, whose free energy it follows, and the PAW files Cl, Ga_d, H, In_d, O and Zn.", "search": "The kicked atoms are given one common velocity, and the rest start still, at 0 K. Velocity Verlet moves them on VASP's forces, with no thermostat and a time step that keeps each move under about 0.1 Å. As bonds stretch, the electrons are solved again from spin-polarised starts, and a lower state is taken. A trial near the threshold then goes back to about where that state became the lower. The energy that it still gains is added to the outward motion of the kicked atoms and their ligands. A trial ends once the leading atom has turned back, or has come clear, with whatever it carries, by 2.5 Å more than the covalent radii's sum and at least 4 Å, or by 0.8 Å less once it's over the whole slab and pulled by under 0.2 eV/Å. One that does neither in 1.6 ps or 700 steps, or that nears the slab's next image, counts as not leaving. One that is clear counts as leaving if it has energy to spare. That is its kinetic energy along the normal, less the binding that remains and the numerical drift of the total energy, of which a hot molecule, or one with atoms that weren't kicked, is charged only its rise's share. The binding comes from the slab and the fragment calculated apart, each neutral and as it stands. Kicks are tried until one that takes it off and one that doesn't lie within 6%. That assumes that a stronger kick never does less, which can fail where the atom runs into others or can take them with it. Where that seemed likely, a weaker kick was tried too.", "limits": "This is one site and one direction, and counts only the first flight. What leaves is taken to be neutral, and the electrons stay in their lowest state that was found. Their total spin is free to change, which a real flight may be too quick for, and would then cost more. There are no vibrations, which would spread the threshold, and no spin–orbit coupling, which would lower it for a heavy open-shell atom. It isn't the ion energy at which sputtering begins, since an ion passes on only part of its energy, and that has to be turned outwards.", "check_against_measurements": "Three thresholds in r²SCAN were checked against electron-beam damage. A threshold's largest part is the energy to free an atom, which was checked by 24 elements' cohesive energies, without zero-point or spin–orbit terms. In r²SCAN those are a mean of 0.36 eV (6%) off, and the differences between elements 0.51 eV (25%), of which 94% have the right sign. The three thresholds meet the marks that were set beforehand, and those differences miss theirs, of 20%. Neither check has a surface of this sort, so it's unchecked.", "slab": "Ga₁₂In₁₂Zn₁₂Cl₈H₆O₄₇, over 116 Å². The slab was cut from a glass that the learned potential PET-MAD-S 1.6 quenched from the melt, and that r²SCAN+rVV10 relaxed to zero stress. Its lower part is held, and carries three split water molecules. That potential placed the water, and annealed the slab, and r²SCAN+rVV10 then chose among several forms. Of the surface before its modification: This is one patch of 1.2 nm² of one glass, whose sites differ from each other and from other patches'. The modified layer is the lowest, in r²SCAN+rVV10 in our DFT code, of those that learned potentials proposed after 7,541 trial structures. A plasma leaves a layer that is less ordered, and often thicker. Its lattice is r²SCAN+rVV10's, from our DFT code. Its free atoms were relaxed in r²SCAN in VASP, to a largest force of 0.04 eV/Å.", "threshold_in_r²SCAN": {"eV": 14.0, "between_eV": [13.64, 14.41], "found": "as the middle of those two kicks, to within 2.7%", "the_Ga_leaves_just_above_it_as": "GaCl₂O"}, "the_kicked_atoms": {"about": "In r²SCAN, before the kick. Bonds are judged by distance, up to 1.25 times the covalent radii's sum, but none is counted between a compound's cations, and only one for an H on a non-metal. Bader's charges scatter by about 0.1 e between like atoms.", "kicked_mass_Da": 140.6, "depth_of_the_Ga_under_the_highest_atom_Å": 2.01, "bonds_to_the_rest_Å": {"Ga–O": [1.86, 1.89]}, "bonds_within_the_group_Å": {"Ga–Cl": [2.15, 2.15]}, "Bader_charges_e": {"the_kicked_Ga": 1.74, "the_whole_group": 0.56, "mean_of_the_atoms_that_hold_it": {"O": -1.28}}, "the_slab's_gap_on_these_k_points_eV": 1.93}, "frozen_removal_energy": {"about": "The energy to take the kicked atoms far away with every atom frozen, theirs and the slab's, as single points on the r²SCAN structure. The slab and the free atoms are each neutral, and each the lowest that a few starting spins led to. The other methods start from r²SCAN's electronic states, and only rVV10 has long-range dispersion. Nothing relaxes, so it's more than a desorption energy.", "eV": {"r²SCAN": 6.02, "r²SCAN+rVV10": 6.49, "PBEsol": 5.77, "RPBE": 4.32, "HSE06": 5.87}, "the_methods": "agree that it costs energy", "spread_eV": 2.17, "spread_%_of_r²SCAN's": 36.0, "moments_in_r²SCAN_μB": {"free GaCl₂": 1, "the slab that is left": 1.0}}, "trials_in_r²SCAN": [{"kick_eV": 8.732, "outcome": "the Ga turned back", "after_fs": 244, "steps_calculated": 85, "highest_rise_of_the_group's_centre_Å": 3.22, "drift_of_the_total_energy_%_of_the_kick": 2.5}, {"kick_eV": 10.91, "outcome": "the Ga turned back", "after_fs": 240, "steps_calculated": 87, "highest_rise_of_the_group's_centre_Å": 3.67, "drift_of_the_total_energy_%_of_the_kick": 2.1}, {"kick_eV": 13.64, "outcome": "the Ga turned back", "after_fs": 595, "steps_calculated": 219, "highest_rise_of_the_group's_centre_Å": 5.71, "gained_by_changes_of_spin_state_eV": 0.04, "drift_of_the_total_energy_%_of_the_kick": 6.5}, {"kick_eV": 14.41, "outcome": "GaCl₂O leaves", "after_fs": 219, "steps_calculated": 93, "highest_rise_of_the_group's_centre_Å": 5.24, "kinetic_energy_along_the_normal_eV": 1.51, "binding_that_remains_eV": 0.24, "spare_eV": 1.14, "gained_by_changes_of_spin_state_eV": 0.03, "drift_of_the_total_energy_%_of_the_kick": 1.4}, {"kick_eV": 15.22, "outcome": "GaCl₂O leaves", "after_fs": 206, "steps_calculated": 95, "highest_rise_of_the_group's_centre_Å": 5.35, "kinetic_energy_along_the_normal_eV": 2.16, "binding_that_remains_eV": 0.12, "spare_eV": 1.89, "gained_by_changes_of_spin_state_eV": 0.04, "drift_of_the_total_energy_%_of_the_kick": 1.5}, {"kick_eV": 16.98, "outcome": "GaCl₂ leaves", "after_fs": 123, "steps_calculated": 62, "highest_rise_of_the_group's_centre_Å": 4.42, "kinetic_energy_along_the_normal_eV": 5.64, "binding_that_remains_eV": 0.17, "spare_eV": 5.39, "gained_by_changes_of_spin_state_eV": 0.03, "drift_of_the_total_energy_%_of_the_kick": 0.6}, {"kick_eV": 21.14, "outcome": "GaCl₂ leaves", "after_fs": 80, "steps_calculated": 46, "highest_rise_of_the_group's_centre_Å": 3.73, "kinetic_energy_along_the_normal_eV": 12.88, "binding_that_remains_eV": 0.2, "spare_eV": 12.61, "gained_by_changes_of_spin_state_eV": 0.01, "drift_of_the_total_energy_%_of_the_kick": 0.4}], "the_slowest_flight_that_left": {"about": "In r²SCAN, after the kick of 14.41 eV. The rise, the kinetic energy and the pull are along the normal, for the centre of mass of the kicked atoms with any ligands that hung on them, less any that have broken away. Their moment is that within the PAW spheres, which hold only part of it.", "columns": ["fs", "rise_Å", "kinetic_energy_eV", "the_cell's_potential_energy_eV", "pull_back_eV_per_Å", "moment_μB"], "rows": [[13.15, 0.58, 13.22, 1.04, 3.38, 0.0], [25.45, 1.08, 11.35, 2.35, 3.93, 0.0], [37.9, 1.55, 9.52, 3.49, 3.77, 0.0], [52.71, 2.06, 7.66, 4.66, 3.51, 0.0], [68.15, 2.53, 5.98, 5.85, 3.72, 0.0], [87.26, 3.03, 4.15, 6.62, 2.99, 0.0], [109.33, 3.54, 3.72, 7.8, 1.36, 0.0], [133.33, 4.02, 2.21, 9.04, 3.64, 0.0], [166.54, 4.54, 1.9, 9.2, 0.22, 0.01], [201.32, 5.01, 0.96, 9.18, -0.62, 0.01]], "hardest_pull_eV_per_Å": 3.93, "at_a_rise_of_Å": 1.08, "as_GaCl₂O_comes_clear": {"angle_from_the_normal_deg": 31, "kinetic_energy_of_its_sideways_motion_eV": 0.54, "kinetic_energy_of_its_rotation_and_vibration_eV": 0.74, "kinetic_energy_of_the_slab_eV": 2.3, "largest_move_of_an_atom_of_the_slab_Å": 1.49}}, "tests_of_the_method": {"The frozen removal energy in r²SCAN on a shifted 2×2 mesh": {"eV": 6.04, "difference_eV": 0.02, "difference_%": 0.3}, "The frozen removal energy in r²SCAN with harder or semicore PAW files at 600 eV": {"eV": 6.0, "difference_eV": -0.02, "difference_%": -0.3}}, "structure": {"about": "In Å, with atoms counted from 0.", "cell": [[10.829, 0.0, 0.0], [0.318, 10.751, 0.0], [0.0, 0.0, 26.3]], "symbols": ["O", "O", "Zn", "Zn", "O", "In", "In", "O", "O", "O", "Zn", "O", "O", "In", "Ga", "Ga", "O", "O", "O", "O", "O", "Zn", "O", "In", "In", "O", "O", "O", "O", "In", "O", "In", "Zn", "O", "Ga", "Zn", "In", "O", "Zn", "O", "O", "H", "H", "O", "H", "H", "O", "H", "H", "In", "O", "O", "O", "O", "Ga", "O", "O", "Zn", "O", "O", "Ga", "O", "O", "O", "O", "Ga", "Ga", "In", "Zn", "Zn", "In", "In", "Ga", "O", "O", "O", "Ga", "O", "O", "Zn", "Zn", "O", "O", "O", "O", "Ga", "Ga", "Ga", "Cl", "O", "Cl", "Cl", "Cl", "Cl", "Cl", "Cl", "Cl"], "positions": [[8.868, 9.608, 3.05], [4.489, 2.702, 5.114], [3.717, 7.121, 3.902], [6.086, 3.032, 4.03], [6.423, 4.947, 3.963], [3.377, 4.463, 5.578], [2.622, 1.39, 5.402], [1.716, 3.176, 5.243], [3.888, 10.652, 4.162], [0.259, 7.92, 5.051], [0.766, 6.134, 4.088], [2.601, 5.678, 4.016], [10.501, 5.272, 5.447], [7.698, 0.346, 4.124], [4.83, 9.322, 5.173], [9.493, 8.29, 4.071], [5.386, 7.717, 4.442], [3.435, 8.628, 6.243], [8.09, 4.944, 6.619], [6.345, 10.305, 5.376], [8.415, 7.617, 5.45], [1.709, 9.127, 5.236], [9.246, 10.39, 5.787], [6.727, 6.307, 5.645], [10.23, 7.105, 6.838], [7.258, 2.042, 5.269], [2.184, 5.177, 7.183], [3.678, 0.929, 7.12], [9.913, 2.411, 6.734], [0.573, 3.853, 6.89], [4.987, 5.459, 6.582], [7.68, 9.351, 6.783], [4.381, 7.154, 7.381], [0.994, 0.127, 5.881], [10.218, 0.599, 6.681], [8.079, 2.971, 6.749], [5.629, 1.426, 6.6], [6.286, 7.765, 7.385], [2.419, 8.978, 7.968], [6.467, 2.804, 7.964], [10.09, 6.826, 2.95], [9.985, 6.903, 2.0], [9.552, 5.044, 5.396], [6.706, 1.677, 2.732], [6.159, 1.301, 2.038], [6.772, 5.285, 3.134], [2.513, 8.651, 3.381], [1.832, 8.44, 2.737], [3.297, 10.146, 3.561], [2.35, 5.37, 9.267], [0.566, 8.507, 7.899], [3.273, 7.279, 8.952], [10.406, 5.516, 8.206], [7.179, 5.731, 9.207], [10.267, 9.343, 9.107], [8.773, 8.321, 8.448], [6.585, 0.084, 7.959], [5.69, 4.576, 8.289], [3.03, 10.121, 9.346], [1.566, 2.404, 8.227], [2.94, 1.221, 8.896], [9.977, 0.346, 8.506], [4.262, 4.543, 9.645], [4.463, 1.68, 9.924], [8.976, 3.32, 9.287], [8.674, 4.966, 8.449], [7.127, 7.574, 9.131], [6.541, 1.223, 9.613], [4.109, 8.559, 10.209], [9.281, 0.331, 11.894], [1.345, 2.617, 12.259], [10.754, 2.086, 9.487], [4.811, 3.276, 10.843], [8.248, 7.817, 11.483], [1.608, 1.362, 10.637], [11.262, 6.994, 11.235], [8.416, 3.333, 11.083], [7.93, 10.748, 10.933], [1.08, 4.212, 10.608], [-0.652, 8.271, 12.037], [1.877, 10.23, 11.074], [6.648, 2.868, 11.033], [6.023, 8.619, 10.176], [8.946, 4.997, 11.66], [10.772, 9.768, 10.829], [7.838, 6.297, 12.475], [7.057, 9.267, 11.61], [10.808, 5.348, 11.606], [8.579, 6.466, 14.485], [9.817, 2.162, 11.547], [3.797, 3.24, 12.808], [3.019, 8.651, 12.192], [9.32, -1.024, 13.714], [1.614, 11.568, 13.801], [11.372, 4.502, 13.674], [6.038, 9.658, 13.436], [5.733, 5.86, 12.334]], "held_atoms": [0, 1, 2, 3, 4, 5, 6, 7, 8, 9, 10, 11, 12, 13, 14, 15, 16, 17, 18, 19, 20, 21, 22, 23, 24, 25, 26, 27, 28, 29, 30, 31, 32, 33, 34, 35, 36, 37, 38, 39, 40, 41, 42, 43, 44, 45, 46, 47, 48], "kicked_atoms": [85, 88, 96], "direction_of_the_kick": [0, 0, 1], "moves_of_over_0.2_Å_by_the_end_of_the_trial_at_14.41_eV": {"O 62": [0.02, -0.2, -0.05], "O 63": [0.02, -0.3, 0.06], "In 67": [-0.02, -0.43, 0.19], "Zn 68": [-0.01, -0.22, 0.12], "Zn 69": [-0.04, -0.3, -0.1], "Ga 72": [0.06, -0.26, -0.08], "O 73": [-0.64, 0.39, 4.84], "O 75": [-0.91, 0.26, 0.78], "Ga 76": [0.0, -0.21, 0.02], "O 77": [-0.19, -0.23, 0.48], "O 78": [-0.12, 0.29, 0.12], "Zn 79": [-0.32, -0.15, 1.44], "O 81": [0.01, -0.3, -0.06], "O 82": [0.04, -0.24, 0.4], "O 83": [-0.08, -0.48, 0.45], "Ga 85": [0.25, 1.07, 5.29], "Ga 86": [-0.34, 0.03, 0.54], "Ga 87": [-0.38, 0.13, 0.18], "Cl 88": [1.46, 1.52, 3.83], "O 89": [-0.07, -0.35, -0.16], "Cl 90": [0.08, 0.27, -0.13], "Cl 91": [-0.19, -0.25, -0.05], "Cl 92": [0.1, 0.34, 0.68], "Cl 93": [0.45, 0.14, 0.09], "Cl 94": [0.21, 0.38, 0.09], "Cl 95": [-0.46, 0.27, 0.46], "Cl 96": [0.64, 0.76, 6.54]}}, "run_times": ["r²SCAN relaxation in VASP (97 atoms): 1,357 s on 16 vCPUs (AMD EPYC).", "single point in VASP (r²SCAN), 10 runs (93 to 97 atoms): 169 to 1,872 s each on 16 vCPUs (AMD EPYC, Intel Xeon).", "single points of a free atom or molecule in VASP, in several spin states (r²SCAN), 6 runs (3 to 4 atoms): 67 to 133 s each on 16 vCPUs (AMD EPYC, Intel Xeon).", "a leg of a r²SCAN trajectory in VASP, 28 runs (97 atoms): 1,374 to 6,245 s each on 16 vCPUs (AMD EPYC, Intel Xeon).", "single points in VASP (r²SCAN, r²SCAN+rVV10, PBEsol, RPBE), 2 runs (94 to 97 atoms): 385 to 717 s each on 16 vCPUs (AMD EPYC, Intel Xeon).", "single points of a free atom or molecule in VASP, in several spin states (r²SCAN, r²SCAN+rVV10, PBEsol, RPBE) (3 atoms): 95 s on 16 vCPUs (AMD EPYC).", "r²SCAN single point in VASP, with Bader's charges by critic2 (97 atoms): 294 s on 16 vCPUs (Intel Xeon).", "single points in VASP (r²SCAN, HSE06), 2 runs (94 to 97 atoms): 1,265 to 3,775 s each on 16 vCPUs (AMD EPYC, Intel Xeon).", "single points of a free atom or molecule in VASP, in several spin states (r²SCAN, HSE06) (3 atoms): 98 s on 16 vCPUs (AMD EPYC)."]}